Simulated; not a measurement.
{"title": "PH₂* + H* → PH* + H₂(g), at two bonded surface atoms (Ge–PH₂ and Ge–H) on otherwise H-covered Ge(110)", "sort": "elimination from an adsorbed fragment", "process": "epitaxy on Ge from the vapour, or its doping, pretreatment or contamination", "equation": "PH₂* + H* → PH* + H₂(g)", "surface": "H-covered Ge(110): unreconstructed. Each dangling bond bears H, except at the reacting site. The site is two bonded surface atoms (Ge and Ge), of which the first bears PH₂ and the second H. In the equation, * marks a group on the surface.", "series": [{"series": "elimination from an adsorbed fragment, as the reaction changes (crystal: Ge; face: (110); cover of the other sites: H; site: two bonded surface atoms)", "what_changes": "the reaction", "here": "PH₂* + H* → PH* + H₂(g), at two bonded surface atoms (Ge–PH₂ and Ge–H)"}, {"series": "elimination from an adsorbed fragment, as the crystal changes (reaction: PH₂* + H* → PH* + H₂(g); face: (110); cover of the other sites: H; site: two bonded surface atoms)", "what_changes": "the crystal", "here": "Ge, at two bonded surface atoms (Ge–PH₂ and Ge–H)"}, {"series": "elimination from an adsorbed fragment, as the face changes (reaction: PH₂* + H* → PH* + H₂(g); crystal: Ge; cover of the other sites: H)", "what_changes": "the face", "here": "(110), at two bonded surface atoms (Ge–PH₂ and Ge–H)"}], "method": {"slab": "The slab has 5 atomic layers, and was built at the bulk's r²SCAN+rVV10 lattice constants. Its lowest layer is held, as is the underside's ending of H. The top's reconstruction and cover were chosen, and weren't tested against others. For this record DFT relaxed all but the 24 held atoms of the slab's 86 (Ge₆₀PH₂₅), in a periodic cell of 12.00 by 11.31 Å at 90° (1.36 nm²) that is 27.5 Å high.", "dft": "Plane-wave PAW DFT in our DFT code, with a cutoff of 510 eV (around which the plane waves fade out), a 2×2 mesh of k-points shifted from Γ by 0.5 and 0.5 of a step, Gaussian smearing of 0.02 eV and a dipole correction. Each gas is one molecule in a box, at the same cutoff. Structures were converged on r²SCAN+rVV10's own forces, to 0.03 eV/Å unless a doubt says otherwise, by our optimiser, in which a learned potential only chooses the next point. Each energy is then a single point with a search for lower electronic states, magnetic ones included. The values in HSE06-D3(BJ), rev-vdW-DF2 and RPBE are such single points on r²SCAN+rVV10's structures, and not those methods' own minima or saddles. RPBE has no dispersion term, so can put a state that dispersion binds, as it does a large adsorbed molecule, far too high.", "search": "Paths were searched with the potential PET-MAD (PET-MAD-S 1.6, learned from r²SCAN without spin), with D3(BJ) added. From 4 choices of reacting atoms it relaxed 96 poses with the bonds half made, tried to climb from 6 of them to saddles, and drove the bonds from 10 other starts, and found 7 paths, repeats included. The choices were of these sorts: the group's H leaves with the other site's H; the group's H leaves with the other site's H, and its P atom bonds to that site. One of the lowest paths was then tried in DFT. Each saddle has a negative curvature in DFT, and was followed down on both sides. A lower path, or another reaction altogether, may exist.", "zero_point_terms": "They are harmonic, from the vibrations of 9 atoms at and around the reacting bonds, with all the others held. Each is for r²SCAN+rVV10's own states, and needn't suit a method whose value is between others."}, "known_errors": ["This sort of step hasn't been checked against measurements. Where 17 of our saddles' energies from the gas were set against experiments, mostly for small molecules on silicon and metals, r²SCAN+rVV10 was off by 0.38 eV on average (70% of their mean size), and too low in 16. On the same structures the error was 0.30 eV (55%) in rev-vdW-DF2, 0.28 eV (51%) in RPBE.", "In 94 random steps of this kind, a second search with two to four times the tries found a path more than 0.1 eV lower, or one with no barrier, in 6, where barriers averaged 1.0 eV. Six slower ones hadn't ended, and neither search can find a mechanism that wasn't among its routes.", "On our structures, mostly of non-metals, VASP's single points repeated 133 of r²SCAN+rVV10's barriers to 0.008 eV on average (1% of their mean size), and 159 reaction energies to 0.012 eV (1%). A finer k-mesh moved such values by under 0.01 eV on average (under 1%), and by 0.17 eV at most.", "Energies are electronic ones, extrapolated to no smearing, with no zero-point, thermal or entropy terms and no spin–orbit coupling. They hold for this slab and coverage, and the slab's size wasn't varied for this case."], "doubts": ["Some of these results are doubtful; see the notes after them."], "reacting_bonds": {"site_and_mechanism": "the group's H leaves with the other site's H", "bonds_to_form": ["H86–H83"], "bonds_to_break": ["P84–H86", "Ge4–H83"]}, "outcome": "One saddle was found on the path.", "values": [{"quantity": "barrier", "definition": "The energy of the saddle less that of the surface before the step.", "eV": {"r²SCAN+rVV10": 2.02, "HSE06-D3(BJ)": 2.13, "rev-vdW-DF2": 1.73, "RPBE": 1.79}, "agreement": "The slab's 3 methods with dispersion span 0.40 eV, or 20% of r²SCAN+rVV10's value.", "zero_point_term_to_add_eV": {"r²SCAN+rVV10": -0.11}}, {"quantity": "reverse barrier", "definition": "The energy of the saddle less that of the path's end.", "eV": {"r²SCAN+rVV10": 0.07, "HSE06-D3(BJ)": 0.08, "rev-vdW-DF2": -0.06, "RPBE": 0.06}, "agreement": "The slab's 3 methods with dispersion disagree on the sign, and span 0.14 eV.", "zero_point_term_to_add_eV": {"r²SCAN+rVV10": 0.05}}, {"quantity": "largest rise", "definition": "Each method's own largest rise from one state to a later one, between the reactants and the products, among the states that it calculated. In r²SCAN+rVV10 it's from the surface before the step to the saddle.", "eV": {"r²SCAN+rVV10": 2.02, "HSE06-D3(BJ)": 2.13, "rev-vdW-DF2": 1.85, "RPBE": 1.79}, "agreement": "The slab's 3 methods with dispersion span 0.28 eV, or 14% of r²SCAN+rVV10's value.", "zero_point_term_to_add_eV": {"r²SCAN+rVV10": -0.11}}, {"quantity": "reaction energy", "definition": "The energy of the products apart less that of the surface before the step. It's negative where the step releases energy. The surface after was relaxed from this path's end, and may not be in its lowest form.", "eV": {"r²SCAN+rVV10": 1.99, "HSE06-D3(BJ)": 2.11, "rev-vdW-DF2": 1.85, "RPBE": 1.71}, "agreement": "The slab's 3 methods with dispersion agree on the sign, and span 0.26 eV, or 13% of r²SCAN+rVV10's value. RPBE, without dispersion, has the same sign as r²SCAN+rVV10.", "zero_point_term_to_add_eV": {"r²SCAN+rVV10": -0.18}}, {"quantity": "reaction energy to the lowest product found", "definition": "The same equation's energy, to the lowest product of a separate search over sites and conformers, which a learned potential proposed and DFT relaxed. No path to that product was calculated. This case's series take this value. Its route or site, before it relaxed: the group's H leaves with the other site's H, and its P atom bonds to that site. In it Ge4 is bonded to P84, Ge8, Ge7 and Ge16; P84 is bonded to H86, Ge4 and Ge8.", "eV": {"r²SCAN+rVV10": 1.54, "HSE06-D3(BJ)": 1.66, "rev-vdW-DF2": 1.41, "RPBE": 1.3}, "agreement": "The slab's 3 methods with dispersion agree on the sign, and span 0.25 eV, or 16% of r²SCAN+rVV10's value. RPBE, without dispersion, has the same sign as r²SCAN+rVV10."}, {"quantity": "reaction energy before anything leaves", "definition": "The energy of the path's end less that of the surface before the step.", "eV": {"r²SCAN+rVV10": 1.95, "HSE06-D3(BJ)": 2.04, "rev-vdW-DF2": 1.79, "RPBE": 1.73}, "agreement": "The slab's 3 methods with dispersion agree on the sign, and span 0.25 eV, or 13% of r²SCAN+rVV10's value. RPBE, without dispersion, has the same sign as r²SCAN+rVV10.", "zero_point_term_to_add_eV": {"r²SCAN+rVV10": -0.16}}, {"quantity": "desorption energy of what leaves", "definition": "The energy of the products apart less that of the path's end. It includes the surface's relaxation afterwards, and no barrier to it was searched for.", "eV": {"r²SCAN+rVV10": 0.04, "HSE06-D3(BJ)": 0.07, "rev-vdW-DF2": 0.06, "RPBE": -0.02}, "agreement": "The slab's 3 methods with dispersion agree on the sign, and span 0.03 eV.", "zero_point_term_to_add_eV": {"r²SCAN+rVV10": -0.02}}], "rate_constants": {"about": "log₁₀ of rates in s⁻¹ over one saddle at one site, by harmonic transition-state theory. Each takes its method's energies, and r²SCAN+rVV10's quantum vibrations of the atoms that the zero-point terms cover, with those under 50 cm⁻¹ raised to that. The spread is that of the methods with dispersion. It isn't the whole error, since tunnelling, other paths, anharmonic motion and the other atoms' entropy are left out. None is given where a barrier is too low for the theory, or from a molecule that the method binds by under 3kT. They haven't been checked against measurements, and aren't rates of growth or etching.", "tables": [{"of": "From the surface before the step over the saddle.", "rates": [{"celsius": 300, "log10_per_second": {"r²SCAN+rVV10": -3.4, "HSE06-D3(BJ)": -4.3, "rev-vdW-DF2": -0.8, "RPBE": -1.3}, "spread_in_decades": 3.5}, {"celsius": 400, "log10_per_second": {"r²SCAN+rVV10": -0.8, "HSE06-D3(BJ)": -1.6, "rev-vdW-DF2": 1.4, "RPBE": 1.0}, "spread_in_decades": 3.0}, {"celsius": 500, "log10_per_second": {"r²SCAN+rVV10": 1.1, "HSE06-D3(BJ)": 0.5, "rev-vdW-DF2": 3.1, "RPBE": 2.7}, "spread_in_decades": 2.6}]}]}, "states": {"about": "All of these are r²SCAN+rVV10's, unless a key names another method. An atom's number is its place in the cell, and a bonded neighbour is any atom within about 1.3 times the sum of the covalent radii, which at a saddle can be a mere contact. Energies count from the surface before the step, with any arriving gas far away. An imaginary wavenumber is from DFT's curvature along a direction that the optimiser's model gave, so its size is a lower limit. Stiff vibrations are the harmonic ones above 1300 cm⁻¹, of the atoms around the reacting bonds alone. Bader's charges are left out where their basins were doubtful, and on a slab with covalent bonds between like atoms, where their signs can mislead. Löwdin's are on another scale, and are too positive by the electrons that their orbitals miss, as their mean shows. Atoms' moments are Hirshfeld's. A slab's gap and edges are those of the whole thin slab at its k-points, surface states and underside included, so they aren't the material's own. Those points omit Γ, so they can overstate even the slab's gap, and serve only to compare states. Where a molecule has no bound empty level, its LUMO is a state of its box. The dipole is the whole cell's, and is positive where its positive end is on top.", "in_order": [{"state": "the surface before the step", "is": "a minimum", "energy_eV": 0.0, "lengths_Å": {"H86–H83": 4.94, "P84–H86": 1.42, "Ge4–H83": 1.54}, "stiff_vibrations_per_cm": [2034, 2041, 2361, 2375], "bonded_neighbours_Å": {"Ge4": "H83 1.54, Ge16 2.43, Ge7 2.43, Ge8 2.44", "H83": "Ge4 1.54", "P84": "H86 1.42, H85 1.42, Ge8 2.35", "H86": "P84 1.42"}, "loewdin_charges_e": {"Ge4": 0.08, "H83": -0.03, "P84": 0.0, "H86": 0.04, "mean of all atoms": 0.03}, "gap_eV": {"r²SCAN+rVV10": 2.1, "HSE06-D3(BJ)": 2.46}, "band_edges_from_the_vacuum_eV": {"r²SCAN+rVV10": {"highest_filled": -4.96, "lowest_empty": -2.85}, "HSE06-D3(BJ)": {"highest_filled": -5.13, "lowest_empty": -2.67}}, "dipole_e_Å": 0.0}, {"state": "the path's start", "is": "a minimum", "energy_eV": 0.0, "lengths_Å": {"H86–H83": 3.42, "P84–H86": 1.42, "Ge4–H83": 1.54}}, {"state": "the saddle", "is": "a saddle", "energy_eV": 2.02, "lengths_Å": {"H86–H83": 0.78, "P84–H86": 2.33, "Ge4–H83": 2.38}, "angles_deg": {"P84–H86–H83": 143, "Ge4–H83–H86": 120}, "imaginary_wavenumber_per_cm": 290, "stiff_vibrations_per_cm": [2036, 2352, 3508], "bonded_neighbours_Å": {"Ge4": "Ge7 2.44, Ge16 2.44, Ge8 2.45", "H83": "H86 0.78", "P84": "H85 1.42, Ge8 2.28", "H86": "H83 0.78"}, "loewdin_charges_e": {"Ge4": 0.05, "H83": 0.01, "P84": -0.07, "H86": 0.03, "mean of all atoms": 0.03}, "moments_muB": {"cell": 0.0, "P84": -0.48, "Ge4": 0.32}, "gap_eV": {"r²SCAN+rVV10": 0.98, "HSE06-D3(BJ)": 1.31}, "dipole_e_Å": -0.17}, {"state": "the path's end", "is": "a minimum", "energy_eV": 1.95, "lengths_Å": {"H86–H83": 0.74, "P84–H86": 3.33, "Ge4–H83": 3.33}, "stiff_vibrations_per_cm": [2035, 2345, 4373], "bonded_neighbours_Å": {"Ge4": "Ge7 2.43, Ge16 2.43, Ge8 2.44", "H83": "H86 0.74", "P84": "H85 1.43, Ge8 2.30", "H86": "H83 0.74"}, "loewdin_charges_e": {"Ge4": 0.0, "H83": 0.03, "P84": -0.03, "H86": 0.04, "mean of all atoms": 0.03}, "moments_muB": {"cell": 0.0, "P84": -0.72, "Ge4": 0.5}, "gap_eV": {"r²SCAN+rVV10": 0.85, "HSE06-D3(BJ)": 1.17}, "dipole_e_Å": -0.11}, {"state": "the surface after the step", "is": "a minimum", "stiff_vibrations_per_cm": [2035, 2347], "bonded_neighbours_Å": {"Ge4": "Ge7 2.43, Ge16 2.44, Ge8 2.44", "P84": "H85 1.43, Ge8 2.31"}, "loewdin_charges_e": {"Ge4": 0.01, "P84": -0.03, "mean of all atoms": 0.03}, "moments_muB": {"cell": 0.0, "P84": -0.74, "Ge4": 0.51}, "gap_eV": {"r²SCAN+rVV10": 0.84, "HSE06-D3(BJ)": 1.16}, "band_edges_from_the_vacuum_eV": {"r²SCAN+rVV10": {"highest_filled": -5.0, "lowest_empty": -4.16}, "HSE06-D3(BJ)": {"highest_filled": -5.14, "lowest_empty": -3.98}}, "dipole_e_Å": -0.11}, {"state": "the leaving gas", "is": "a molecule of H₂", "lengths_Å": {"H86–H83": 0.74}, "stiff_vibrations_per_cm": [4428], "bonded_neighbours_Å": {"H83": "H86 0.74", "H86": "H83 0.74"}, "loewdin_charges_e": {"H83": 0.04, "H86": 0.04, "mean of all atoms": 0.04}, "homo_lumo_gap_eV": {"r²SCAN+rVV10": 10.91, "HSE06-D3(BJ)": 11.49}}]}, "structures": {"about": "Positions in Å of the reacting groups and the atoms that hold them, with the vacuum along +z. The slab is periodic in its plane, so two bonded atoms may be printed a cell apart. The minima and saddles are r²SCAN+rVV10's.", "the path's start": "Ge4 2.00 4.23 15.17; Ge7 0.01 5.63 15.19; Ge8 3.99 5.62 15.22; Ge16 1.99 2.81 13.20; H83 2.00 3.35 16.44; P84 4.07 6.79 17.25; H85 2.66 6.92 17.35; H86 4.08 5.57 17.99", "the saddle": "Ge4 2.06 4.27 15.20; Ge7 0.04 5.63 15.20; Ge8 4.07 5.67 15.26; Ge16 1.99 2.83 13.22; H83 2.46 4.35 17.55; P84 4.18 6.77 17.25; H85 2.89 7.35 17.08; H86 2.90 4.92 17.85", "the path's end": "Ge4 2.00 4.21 15.22; Ge7 0.01 5.63 15.20; Ge8 3.99 5.63 15.26; Ge16 2.00 2.83 13.22; H83 3.33 3.40 18.17; P84 4.11 6.92 17.17; H85 2.69 6.93 17.31; H86 3.75 3.90 18.53"}, "notes_on_the_results": {"doubts": ["On this path the group's P atom doesn't bond to the site that has lost its H. So the path's reaction energy, and any reverse barrier, are those of a form that lies well above the lowest product."]}, "run_times": ["relaxations with the learned potential PET-MAD and D3(BJ) (86 atoms): 56 s on 8 vCPUs (Intel Xeon).", "search for the step's paths with the learned potential PET-MAD and D3(BJ) (86 atoms): 915 s on 16 vCPUs (Intel Xeon).", "r²SCAN+rVV10 relaxation in our DFT code, with the learned potential PET-MAD choosing the steps, 4 runs (84 to 86 atoms): 125 to 495 s each on 16 vCPUs (AMD EPYC, Intel Xeon).", "r²SCAN+rVV10 single point in our DFT code, with a search for lower electronic states, 8 runs (84 to 86 atoms): 171 to 606 s each on 16 vCPUs (AMD EPYC, AMD EPYC 9755, Intel Xeon).", "r²SCAN+rVV10 search for saddles and their ends in our DFT code, with the learned potential PET-MAD choosing the steps (86 atoms): 5,515 s on 16 vCPUs (Intel Xeon).", "r²SCAN+rVV10 relaxation of a molecule in our DFT code, with the learned potential PET-MAD choosing the steps (2 atoms): 20 s on 8 vCPUs (AMD EPYC).", "r²SCAN+rVV10 single point of a molecule in our DFT code, with a search for lower electronic states (2 atoms): 27 s on 8 vCPUs (AMD EPYC 9755).", "rev-vdW-DF2 single point of a molecule in our DFT code, with a search for lower electronic states (2 atoms): 13 s on 8 vCPUs (Intel Xeon).", "RPBE single point of a molecule in our DFT code, with a search for lower electronic states (2 atoms): 7 s on 8 vCPUs (Intel Xeon).", "HSE06-D3(BJ) single point of a molecule in our DFT code, with a search for lower electronic states (2 atoms): 13 s on 8 vCPUs (Intel Xeon).", "rev-vdW-DF2 single point in our DFT code, with a search for lower electronic states, 2 runs (84 to 86 atoms): 77 to 116 s each on 16 vCPUs (AMD EPYC, Intel Xeon).", "RPBE single point in our DFT code, with a search for lower electronic states, 2 runs (84 to 86 atoms): 83 to 293 s each on 16 vCPUs (AMD EPYC, Intel Xeon).", "HSE06-D3(BJ) single point in our DFT code, with a search for lower electronic states, 2 runs (84 to 86 atoms): 24 s each on one H100.", "rev-vdW-DF2 single points on 3 structures in our DFT code, with a search for lower electronic states (86 atoms): 1,516 s on 16 vCPUs (Intel Xeon).", "RPBE single points on 3 structures in our DFT code, with a search for lower electronic states (86 atoms): 956 s on 16 vCPUs (Intel Xeon).", "HSE06-D3(BJ) single points on 3 structures in our DFT code, with a search for lower electronic states (86 atoms): 74 s on one H100.", "r²SCAN+rVV10 force constants by finite differences in our DFT code, 4 runs (84 to 86 atoms): 1,002 to 6,204 s each on 16 vCPUs (AMD EPYC, Intel Xeon).", "r²SCAN+rVV10 force constants by finite differences in our DFT code (2 atoms): 39 s on 8 vCPUs (Intel Xeon).", "search for the lowest product with the learned potential PET-MAD and D3(BJ) (86 atoms): 257 s on 16 vCPUs (AMD EPYC).", "ωB97M-V single point in our DFT code, with a search for lower electronic states (84 atoms): 65 s on one H100."]}